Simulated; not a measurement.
{"formula": "Ti6RhIr", "space_group": "Cmmm", "property": "magnetic moments under pressure", "method": {"name": "r²SCAN, from cells of slightly less and more volume with the shape and atoms relaxed, at 0 K", "program": "dft", "known_error": "In our tests of r²SCAN on three strongly magnetic metals, the net moment's fall with pressure was within 12% of the measured one in two of them, but three times too small in YFe₂, and in 29 crystals whose d ln m/d ln V was 1 or more, another meta-GGA found no magnetic order in half, and typically differed by a factor of two in the rest."}, "notes": ["The values leave out spin–orbit coupling.", "The remaining notes are on the crystal's structure and ground state.", "r²SCAN can give a metal moments that are too large, or that the real one lacks, and can choose the wrong order."], "values": {"log_moment_slope_with_log_volume": 1.61, "hydrostatic_bulk_modulus_GPa": 158}, "structure": {"cell": {"a": 6.234, "b": 9.043, "c": 4.448}, "sites": [["Ti", "4e", 0.25, 0.25, 0], ["Ti", "4h", 0.2504, 0, 0.5], ["Ti", "4j", 0, 0.2514, 0.5], ["Rh", "2a", 0, 0, 0], ["Ir", "2b", 0.5, 0, 0]], "relaxed_in": "r²SCAN", "starting_structure": "a calculated one from the Alexandria database"}, "ground_state": {"method": "r²SCAN", "program": "dft", "energy_above_hull_meV_per_atom": 49, "magnetic_order": "antiferromagnetic"}, "notes_on_the_results": {"notes": ["With 2% less and more volume (steps of 0.02 in ln V), and the shape and atoms relaxed, in the same magnetic order, the pressure changes by +3.28 and −3.02 GPa, which is a bulk modulus of 158 GPa. Each 1% of volume changes a by 0.37%, b by 0.31% and c by 0.32%.", "The integral of the spin density's size, which is 0.53 μB per atom, changes by −3.30% when squeezed and by +3.13% when stretched, so d ln m/d ln V is 1.61."]}, "run_times": {"this_property": ["r²SCAN relaxation in a fixed cell, 8 runs (8 atoms, 672 k-points, spin-polarised): from 28 s (1 step) to 69 s (3 steps) on 16 vCPUs (Intel Xeon), summing to 6.0 min."]}}